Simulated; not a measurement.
{"formula": "AgCu(SO4)2", "space_group": "R-3", "property": "electric field gradients and quadrupole couplings", "method": {"name": "r²SCAN+U (U = 3 eV on Cu)", "program": "dft", "known_error": "In our tests on 74 crystals, none a known magnet or with a U, 83 quadrupole couplings lay typically 10% from the measured ones, but small ones can be far off, and in four salts with nearly degenerate d orbitals Fe's Mössbauer splittings were mostly 1.6 to 3 times too large."}, "notes": ["The gradients are for atoms at rest. Vzz is the tensor's principal value of largest size. A coupling is the size of eQVzz/h, for the isotope's tabulated quadrupole moment Q (Stone, IAEA, INDC(NDS)-0833, 2021). A site's number counts its element's sites in the structure's order.", "The gradients are those of the magnetic state, whose order, uneven filling of the orbitals or slight distortion can give a site a gradient or an asymmetry that the structure's symmetry forbids. Where it makes a site's atoms differ, the largest is given. An NQR line leaves out the hyperfine field of that order, which would split it.", "The remaining notes are on the crystal's structure and ground state.", "In our tests on ten oxides and oxychlorides of divalent Cu, the gap in r²SCAN with a U missed measured ones by 0.4 eV on average, and was from 1.0 too narrow to 0.4 too wide.", "r²SCAN+U can choose the wrong magnetic order, or give one to a crystal that really has none.", "Where Cu is beyond divalent, the gap and the moments can be false: r²SCAN with a U gave both to LaCuO₃, whose films are paramagnetic metals (Wang et al., arXiv:2504.07369, 2025)."], "caution": "The crystal's structure or ground state is in some doubt; see the notes after the results.", "values": {"sites": {"Ag": {"Vzz_1e21_V_per_m2": 4.24, "asymmetry": 0.0}, "Cu": {"Vzz_1e21_V_per_m2": -1.73, "asymmetry": 0.0, "Vzz_axis": "along c", "isotope": "63Cu", "quadrupole_coupling_size_MHz": 9.23, "highest_NQR_line_MHz": 4.61}, "S": {"Vzz_1e21_V_per_m2": -2.04, "asymmetry": 0.0, "isotope": "33S", "quadrupole_coupling_size_MHz": 3.43, "highest_NQR_line_MHz": 1.71}, "O1": {"Vzz_1e21_V_per_m2": 11.3, "asymmetry": 0.0, "isotope": "17O", "quadrupole_coupling_size_MHz": 7.02, "highest_NQR_line_MHz": 2.11}, "O2": {"Vzz_1e21_V_per_m2": 13.7, "asymmetry": 0.55, "isotope": "17O", "quadrupole_coupling_size_MHz": 8.48, "highest_NQR_line_MHz": 2.41}}}, "structure": {"cell": {"a": 4.657, "c": 21.885}, "sites": [["Ag", "3a", 0, 0, 0], ["Cu", "3b", 0, 0, 0.5], ["S", "6c", 0, 0, 0.2436], ["O", "6c", 0, 0, 0.3105], ["O", "18f", 0.015, 0.3095, 0.2218]], "relaxed_in": "r²SCAN+U (U = 3 eV on Cu)", "starting_structure": "a calculated one from the Alexandria database"}, "ground_state": {"method": "r²SCAN+U", "program": "dft", "energy_above_hull_meV_per_atom": 78, "magnetic_order": "ferromagnetic", "kind_of_order_is_decided_in_this_method": false}, "notes_on_the_results": {"notes": ["By Löwdin's projections, Cu's d orbitals hold 9.01 electrons, and dxy + dx²−y² − (dxz + dyz)/2 − dz² is +0.01, with z along the axis of Vzz. These counts move charge from anions to cations, so they compare only between sites with like neighbours, and to about 0.03 electron. A positive imbalance makes Vzz more positive, but uneven p orbitals, which aren't counted, often outweigh it.", "The remaining notes are on the crystal's structure and ground state.", "The magnetic order is undecided, since the lowest states are too close to rank with confidence.", "The gap depends on the order: in r²SCAN+U and on the same k-points, another state, with opposed spins and no net moment, has a gap that is 0.15 eV wider.", "The electrons with a U may settle in several states, and this is the lowest that a search found in this cell."]}, "run_times": {"this_property": ["r²SCAN+U single point with electric field gradients (12 atoms, 256 k-points, spin-polarised): 11 s on 16 vCPUs (AMD EPYC).", "r²SCAN+U single point (12 atoms, 256 k-points, spin-polarised): 19 s on 16 vCPUs (AMD EPYC).", "Together these used 8.0 vCPU-minutes."]}}